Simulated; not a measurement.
{"formula": "Y3Mg11", "space_group": "Immm", "property": "Bader charges", "method": {"name": "r²SCAN, with Bader's analysis of the density", "program": "our DFT code", "known_error": "In our tests on over 100 crystals, our DFT code's and VASP's mean charges of an element differed by 0.01 e in the median, and by about 0.3 e at most, in perchlorates, where our DFT code's match a calculation with all the electrons."}, "notes": ["Sites are numbered by element in the order of the structure's list, and are given only where an element's atoms differ by 0.05 e or more.", "A Bader charge is not an oxidation state: in a salt it's usually smaller, and in an alloy it also counts how the atoms share the space.", "Our own script averages the atoms' charges, and gives any maximum of the density on a bond between two like atoms of a non-metal or metalloid to those atoms.", "Electrons between the atoms, as in an electride, count as an atom's unless the density has a maximum there."], "values": {"mean_charges_e": {"Y": 1.2, "Mg": -0.26}, "charges_of_unlike_sites_e": {"Y1": 1.15, "Y2": 1.22, "Mg1": 0.53, "Mg2": -1.15, "Mg3": 0.46, "Mg4": -0.73}, "mean_basin_volumes_Å3": {"Y": 22.9, "Mg": 25.4}, "electrons_outside_the_atoms_per_formula_unit": 0.74}, "structure": {"cell": {"a": 4.942, "b": 11.266, "c": 12.748}, "sites": [["Y", "2a", 0, 0, 0], ["Y", "4i", 0, 0, 0.2839], ["Mg", "2d", 0.5, 0, 0.5], ["Mg", "4h", 0, 0.1575, 0.5], ["Mg", "8l", 0, 0.2727, 0.1461], ["Mg", "8l", 0, 0.3728, 0.3667]], "relaxed_in": "r²SCAN", "starting_structure": "a calculated one from the Alexandria database"}, "ground_state": {"method": "r²SCAN", "program": "our DFT code", "energy_above_hull_meV_per_atom": 60, "magnetic_order": "none"}, "notes_on_the_results": {"notes": ["The density has maxima away from the nuclei, whose 0.74 electrons per formula unit belong to no atom."]}, "run_times": {"this_property": ["Our DFT code, r²SCAN single point with Bader charges (14 atoms, 288 k-points): 16 s on 16 vCPUs (AMD EPYC)."]}}